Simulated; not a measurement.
{"formula": "SrPdNpO6", "space_group": "P-31c", "property": "electric field gradients and quadrupole couplings", "method": {"name": "r²SCAN", "program": "dft", "known_error": "In our tests on 74 crystals, none a known magnet or with a U, 83 quadrupole couplings lay typically 10% from the measured ones, but small ones can be far off, and in four salts with nearly degenerate d orbitals Fe's Mössbauer splittings were mostly 1.6 to 3 times too large."}, "notes": ["The gradients are for atoms at rest. Vzz is the tensor's principal value of largest size. A coupling is the size of eQVzz/h, for the isotope's tabulated quadrupole moment Q (Stone, IAEA, INDC(NDS)-0833, 2021).", "Spin–orbit coupling is left out, which can move the gradients at and beside Np. In our tests it moved some heavy elements' by next to nothing, and Bi's in Bi₂Se₃ by over half.", "The gradients are those of the magnetic state, whose order, uneven filling of the orbitals or slight distortion can give a site a gradient or an asymmetry that the structure's symmetry forbids. Where it makes a site's atoms differ, the largest is given. An NQR line leaves out the hyperfine field of that order, which would split it.", "The remaining notes are on the crystal's structure and ground state.", "A partly filled 5f shell has several states in r²SCAN, and a calculation can end in one that is up to 0.1 eV per atom above the lowest, with another gap and another ranking of the magnetic orders.", "The ground state's moments on neptunium are the spins alone, without the orbital moments that spin–orbit coupling brings. The real moments on neptunium, and their order, may be quite different, or they may vanish.", "r²SCAN puts the filled 5f levels of neptunium too high and the empty ones too low, so the real gap may be much wider than r²SCAN's, as it was by 1.5 to 2 eV in our tests of three dioxides.", "With spin–orbit coupling a gap in r²SCAN is usually too narrow, so it needn't be nearer the real one than the gap without.", "r²SCAN can choose the wrong magnetic order, or give one to a crystal that really has none."], "caution": "The crystal's structure or ground state is in some doubt; see the notes after the results.", "values": {"sites": {"Sr": {"Vzz_1e21_V_per_m2": -5.76, "asymmetry": 0.0, "isotope": "87Sr", "quadrupole_coupling_size_MHz": 42.5, "highest_NQR_line_MHz": 7.08}, "Pd": {"Vzz_1e21_V_per_m2": null}, "Np": {"Vzz_1e21_V_per_m2": null}, "O": {"Vzz_1e21_V_per_m2": 11.1, "asymmetry": 0.4, "Vzz_axis": "towards a neighbouring Pd", "isotope": "17O", "quadrupole_coupling_size_MHz": 6.9, "highest_NQR_line_MHz": 2.01}}}, "structure": {"cell": {"a": 5.318, "c": 10.973}, "sites": [["Sr", "2b", 0, 0, 0], ["Pd", "2c", "1/3", "2/3", 0.25], ["Np", "2d", "2/3", "1/3", 0.25], ["O", "12i", 0.0083, 0.366, 0.1476]], "relaxed_in": "r²SCAN", "starting_structure": "a calculated one from the Alexandria database"}, "ground_state": {"method": "r²SCAN", "program": "dft", "energy_above_hull_meV_per_atom": 48, "magnetic_order": "ferromagnetic", "kind_of_order_is_decided_in_this_method": false}, "notes_on_the_results": {"notes": ["In 10²¹ V/m², Vzz comes out as −3.02 (asymmetry 0.00) at Pd. That isn't given as a value, since it's what is left of large parts that cancel, on which our codes have disagreed.", "In 10²¹ V/m², Vzz comes out as +32.8 (asymmetry 0.00) at Np. That isn't given as a value, since the f shell may be partly filled, and this calculation can't be relied on for which of its orbitals are filled.", "By Löwdin's projections, O's p orbital along the axis of Vzz holds 1.42 electrons, and the two across it 1.66 each on average. These counts move charge from anions to cations, so they compare only between sites with like neighbours, and to about 0.03 electron. In our tests such counts followed large changes of a gradient, but not always those of about 10%.", "The remaining notes are on the crystal's structure and ground state.", "The magnetic order is undecided, since the lowest states are too close to rank with confidence."]}, "run_times": {"this_property": ["r²SCAN single point with electric field gradients (18 atoms, 196 k-points, spin-polarised): 36 s on 16 vCPUs (Intel Xeon).", "r²SCAN single point (18 atoms, 196 k-points, spin-polarised): 18 s on 16 vCPUs (AMD EPYC).", "Together these used 14 vCPU-minutes."]}}